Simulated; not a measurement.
{"formula": "TlSr2PuBr8", "space_group": "P2/m", "property": "band gap", "method": {"name": "HSE06, without phonons or spin–orbit coupling", "program": "dft", "known_error": "We have no test on such magnets, and in our tests on four magnetic dioxides of actinides HSE06 missed the measured gap by 0.3 eV on average."}, "notes": ["Spin–orbit coupling, which is left out, splits a partly filled f shell, and may change this gap markedly.", "Coordinates of k are in the reciprocal axes of the conventional cell.", "The remaining notes are on the crystal's structure and ground state.", "A partly filled 5f shell has several states in r²SCAN, and a calculation can end in one that is up to 0.1 eV per atom above the lowest, with another gap and another ranking of the magnetic orders.", "r²SCAN puts the filled 5f levels of plutonium too high and the empty ones too low, so the real gap may be much wider than r²SCAN's, as it was by 1.5 to 2 eV in our tests of three dioxides.", "r²SCAN+rVV10 can choose the wrong magnetic order, or give one to a crystal that really has none."], "caution": "The crystal's structure or ground state is in some doubt; see the notes after the results.", "structure": {"cell": {"a": 6.873, "b": 9.283, "c": 7.005, "beta": 89.9}, "sites": [["Tl", "1a", 0, 0, 0], ["Sr", "2l", 0.5, 0.2474, 0.5], ["Pu", "1b", 0, 0.5, 0], ["Br", "2m", 0.2528, 0, 0.3778], ["Br", "2n", 0.2449, 0.5, 0.3447], ["Br", "4o", 0.2521, 0.2807, 0.8586]], "relaxed_in": "r²SCAN+rVV10", "starting_structure": "a calculated one from the Alexandria database"}, "values": {"band_gap_eV": 2.86, "gap_type": "direct", "valence_top_at": "zone-boundary point k = (0.5, 0.5, 0)", "conduction_bottom_at": "zone-boundary point k = (0.5, 0.5, 0)", "least_direct_gap_eV": 2.86, "band_gap_with_spin_orbit_eV": null}, "ground_state": {"method": "r²SCAN+rVV10", "program": "dft", "energy_above_hull_meV_per_atom": 81, "band_gap_eV": 1.04, "band_gap_with_spin_orbit_eV": 0.91, "magnetic_order": "ferromagnetic", "kind_of_order_is_decided_in_this_method": false}, "notes_on_the_results": {"notes": ["Both edges belong to the majority spin.", "The conduction bands are as low at the zone-boundary point k = (0.5, 0, 0), to within 0.01 eV.", "HSE06 with spin–orbit coupling isn't set up here for magnets. The change that the coupling makes in r²SCAN+rVV10 would leave a gap of 2.73 eV, but what it does to this partly filled shell there needn't hold in HSE06.", "The remaining notes are on the crystal's structure and ground state.", "The ground state's moments on plutonium are the spins alone, without the orbital moments that spin–orbit coupling brings. The real moments on plutonium, and their order, may be quite different, or they may vanish.", "The magnetic order is undecided, since the lowest states are too close to rank with confidence."]}, "run_times": {"this_property": ["HSE06 single point with band energies (12 atoms, 3×3×3 k-mesh, bands at 7 k-points, spin-polarised): 9.5 min on 16 vCPUs (Intel Xeon).", "HSE06 single point with band energies (12 atoms, 3×3×3 k-mesh, bands at 7 k-points, spin-polarised): 4.7 min on 32 vCPUs (Intel Xeon).", "PBEsol+U single point, 3 runs (12 atoms, 8 k-points, spin-polarised): 26 s to 1.7 min each on 4 vCPUs (Intel Xeon), summing to 3.0 min.", "PBEsol+U search for the lowest filling of the orbitals (12 atoms, 8 k-points, spin-polarised, light settings): 2.7 min on 4 vCPUs (Intel Xeon).", "Together these used 5.4 vCPU-hours."]}}